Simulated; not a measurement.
{"formula": "AlAs", "space_group": "F-43m", "property": "the electronic and static permittivities, Born charges and optical vibrations at Γ", "method": {"name": "a repeat of the dielectric response, starting from the crystal as relaxed in r²SCAN", "program": "VASP 6.6.1", "run_in": "r²SCAN", "the_first_calculation_was_run_in": "r²SCAN", "as_run": ["VASP calculated the response to a field from finite fields, and the vibrations at Γ from displacements in r²SCAN, for the crystal as our DFT code relaxed it."], "by_quantity": ["birefringence: r²SCAN, of the electrons alone, at long wavelengths; in size", "refractive index: r²SCAN, of the electrons alone, at long wavelengths"], "the_first_calculation_in_general": "Perturbation theory gives the electronic permittivity and, except in most magnets, the Born charges. Where it can't take the ground state's functional, another stands in. Harmonic vibrations give the ions' part. Against measurements, r²SCAN's electronic permittivity was typically 5% off (HSE06's 2%), at worst 31% high or 66% low, and the top frequency 3%. Across 120 crystals, r²SCAN's static permittivity was typically 4% off below 20, and 21% above. Our DFT code gives the electrons' response and force constants. A repeat uses VASP. Our own scripts take slopes where runs give only forces or Berry phases, impose symmetry and sum rules, find the modes, and apply Gonze and Lee's formulas.", "caveats": ["VASP's response to a field is on a fixed k-mesh, and unlike our DFT code's has no test of its own error."]}, "notes": ["VASP calculated the response to a field from finite fields, and the vibrations at Γ from displacements in r²SCAN, for the crystal as our DFT code relaxed it.", "VASP's response to a field is on a fixed k-mesh, and unlike our DFT code's has no test of its own error. We set its finite fields up to 2.5 times as strong as those from which VASP warns of tunnelling."], "values": {"electronic_permittivity": 8.11, "static_permittivity": 10.1, "refractive_index": 2.848, "birefringence": 0, "lowest_optical_vibration_at_Γ_in_cm⁻¹": 358, "highest_vibration_at_Γ_without_the_longitudinal_shift_in_cm⁻¹": 358, "highest_vibration_at_Γ_with_the_longitudinal_shift_in_cm⁻¹": 399}, "structure": {"cell": {"a": 5.678}, "sites": [["Al", "4a", 0, 0, 0], ["As", "4c", 0.25, 0.25, 0.25]], "relaxed_in": "r²SCAN", "starting_structure": "a measured one from the Crystallography Open Database"}, "notes_on_the_results": {"notes": ["Electronic permittivity ε∞, with the ions held: 8.11. Well below the gap and above the vibrations, the mean gives a refractive index of 2.848.", "Born charges in e, as means over directions: Al +2.16, As −2.16.", "Static permittivity, with the ions free and the cell held: 10.1. The ions' part comes from the vibration at 358 cm⁻¹, whose kinetic energy is 74% Al and 26% As.", "Optical vibrations at Γ, without the longitudinal shift, in cm⁻¹: 358* (×3). Those marked * are infrared-active. With the field that a long polar wave brings, the highest frequency in any direction is 399 cm⁻¹."]}, "run_times": {"this_calculation": ["VASP, r²SCAN finite-field permittivity and Born charges with their ground state (2 atoms, 7×7×7 k-mesh): 18 min on 16 vCPUs (AMD EPYC).", "VASP, r²SCAN forces in one displaced cell for Γ phonons, 2 runs (2 atoms, 7×7×7 k-mesh): 17 s each on 16 vCPUs (AMD EPYC).", "Together these used 4.8 vCPU-hours."]}}